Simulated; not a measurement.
{"formula": "ZnSiAs2", "space_group": "I-42d", "property": "point defect", "of": {"defect": "As on Zn's site"}, "method": {"name": "DD-RSH-CAM supercell at one k-point, with the atoms held where r²SCAN left them after a search in PBEsol, and corrected for its size", "program": "VASP 6.6.1, with our DFT code for the band gap and the permittivities, and pydefect 0.10.1 for the correction", "known_error": "This sort of defect wasn't checked systematically, but donors' levels deeper than 0.1 eV were 0.4 eV from measured ones on average, and anion vacancies' 0.2 eV."}, "notes": ["Only the nearest neighbours are listed, so longer bonds may be left out.", "The remaining notes are on the crystal's structure and ground state.", "The gap in r²SCAN is typically 20 to 30% too narrow, by our tests."], "caution": "Some of these results are doubtful; see the notes after them.", "structure": {"cell": {"a": 5.606, "c": 10.926}, "sites": [["Zn", "4a", 0, 0, 0], ["Si", "4b", 0, 0, 0.5], ["As", "8d", 0.2628, 0.25, 0.125]], "relaxed_in": "r²SCAN", "starting_structure": "a calculated one from the Materials Project"}, "values": {"host_band_gap_eV": 1.77, "stable_charges": [2, 1, 0, -1], "transition_levels": [{"charges": "+2/+1", "above_valence_band_eV": 0.26, "below_conduction_band_eV": 1.5}, {"charges": "+1/0", "above_valence_band_eV": 1.22, "below_conduction_band_eV": 0.55}, {"charges": "0/-1", "above_valence_band_eV": 1.35, "below_conduction_band_eV": 0.42}]}, "ground_state": {"method": "r²SCAN", "program": "our DFT code", "energy_above_hull_meV_per_atom": 0, "magnetic_order": "none"}, "notes_on_the_results": {"notes": ["Charges from +3 to −3 were calculated, in a supercell of 48 atoms whose images lie 10.4 Å apart. There, at one mean-value k-point, away from Γ, VASP relaxed 22 defect structures with PBEsol, and then, with r²SCAN, the best at each charge that the defect held. A relaxation stops, often at its first step in the second functional, once it is predicted to gain under 4 meV more in the first or 8 meV in the second, and that gain is counted. One that runs out of steps may have up to 50 meV left. The size correction (after Kumagai and Oba) uses a static permittivity of 12.6.", "VASP then ran DD-RSH-CAM on seven of the defect's structures and on the perfect cell, with the atoms held. Those are the states that were stable in r²SCAN or might become so, and the hybrid hasn't tested any other charge. The valence-band top is the perfect cell's highest level, moved by r²SCAN's step from its k-point to the true top, and the gap of 1.8 eV is DD-RSH-CAM's by our DFT code. DD-RSH-CAM's share of exact exchange falls from 100% at short range to 9% at long range, which is the inverse of the crystal's electronic permittivity, and is half way between at 0.4 Å.", "As the Fermi level rises through the gap, the defect's charge goes from +2 to +1, then 0, then −1. (+2/+1) lies 0.26 eV above the valence-band top and 1.50 eV below the conduction-band bottom. (+1/0) lies 1.22 eV above the valence-band top and 0.55 eV below the conduction-band bottom. (0/−1) lies 1.35 eV above the valence-band top and 0.42 eV below the conduction-band bottom.", "Counting from the valence-band top, the study from r²SCAN's energies, in HSE06's gap of 1.8 eV, has (+2/+1) at 0.18 eV; (+1/0) at 1.12 eV; (0/−1) at 1.29 eV. That puts (+2/+1) 1.59 eV, (+1/0) 0.65 eV and (0/−1) 0.48 eV below HSE06's conduction-band bottom.", "At a charge of +2, with one unpaired electron and 77% of the atoms' spin on five As, it has 4 As at 2.57 Å, where Zn had 4 As at 2.45 Å. At a charge of +1, it has 4 As at 2.57 to 2.63 Å, where Zn had 4 As at 2.45 Å. At a charge of 0, with one unpaired electron and 74% of the atoms' spin on two As, it has 4 As at 2.52 to 2.89 Å, where Zn had 4 As at 2.45 Å, and lies 0.6 Å off the site. At a charge of −1, it has 3 As at 2.50 to 2.71 Å and 1 Zn at 2.57 Å, where Zn had 4 As at 2.45 Å, and lies 0.9 Å off the site, and one As atom has moved 0.9 Å away from the defect's site.", "That near the valence-band top, and at so high a charge, (+2/+1) may not lie in the gap at all, given the error of the correction for the cell's size.", "The charge 0 is stable by only 0.07 eV, which is within this method's error, so it may not be stable at all."]}, "run_times": {"this_property": ["Our DFT code, r²SCAN DFPT permittivity and Born charges with their ground state (8 atoms, 147 k-points, 9×9×9 k-mesh for the density and further k-points of its own for the field's response): 24 s on 16 vCPUs (AMD EPYC).", "Our DFT code, RPA@r²SCAN dielectric matrix at one q-point with its ground state (8 atoms, 4 k-points, 716 empty bands, 150 eV screening cutoff): 11 s on 16 vCPUs (Intel Xeon).", "Our DFT code, DD-RSH-CAM single point (8 atoms, 5×5×5 k-mesh): 43 s on 16 vCPUs (Intel Xeon).", "Our DFT code, DD-RSH-CAM's screened stand-in single point with band energies (8 atoms, 5×5×5 k-mesh, bands at 3 k-points): 54 s on 16 vCPUs (AMD EPYC).", "Our DFT code, r²SCAN single point (8 atoms, 75 k-points): 4 s on 4 vCPUs (AMD EPYC).", "Our DFT code, HSE06 single point with band energies (8 atoms, 5×5×5 k-mesh, bands at 3 k-points): 44 s on 16 vCPUs (AMD EPYC).", "Our DFT code, r²SCAN single point with band energies (8 atoms, 5×5×5 k-mesh, bands at 4 k-points): 4 s on 4 vCPUs (AMD EPYC).", "Our DFT code, r²SCAN DFPT Γ-point phonons, permittivity and Born charges with their ground state (8 atoms, 147 k-points, 9×9×9 k-mesh for the density and further k-points of its own for the field's response): 49 s on 16 vCPUs (AMD EPYC).", "pydefect, finite-size charge corrections, 31 runs: 1 to 3 s each on 4 vCPUs, summing to 62 s.", "Its runs, timed or not, include those on the perfect crystal, and the semilocal search for the defect's structures."]}}